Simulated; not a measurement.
{"material": "amorphous SiO₂/largely crystalline HfO₂ with an oxide layer of 50% Gd and 50% Ge", "family": "dipole layers between amorphous silica and largely crystalline hafnia", "design": {"dopant": "Ge", "codopant": "Gd", "share": 50}, "added_cations_1e14_per_cm2": {"Gd": 3.63, "Ge": 3.63}, "method": "Learned potentials made this structure. NEP89 quenched the two films, and PET-MAD relaxed them, and then, with every mass set to 25 u, melted the middle of the stack at 5000 K, held it at 3200 K for 4.5 ps, cooled it to 1400 K in 9 ps and then to 100 K, and relaxed it. r²SCAN in VASP at 420 eV (PAW, Γ point, dipole correction) then relaxed it for up to 12 steps, towards 0.12 eV/Å. Atoms tagged 0 stayed where the potentials put them, and those tagged 2 moved as one body. A threshold shift is the vacuum step of a blank, which is the same stack with a layer of HfO₂, less this stack's. The learned potential is poor for open 4f shells, so it melted Y in place of Gd, and only the DFT relaxation tells the two apart. There Gd is trivalent, with its 4f electrons held in the core, so their levels are left out of the gap. Our DFT code has no PAW file of Eu, Gd or Yb with 4f in the core, so VASP calculated these cells. The undoped ones are our DFT code's.", "check_against_measurements": "This method missed its check: for six elements, differences between mean shifts were 0.32 V off, where 0.25 was allowed and predicting no change gives 0.44. That supports a large change's direction, and not its size. The other quantities are unchecked. Measured with Gd alone, in other stacks: about −0.35 V from a cap of unknown dose, though +0.11 V without the gate's silicon overlayer (Caraveo-Frescas et al., Applied Physics Letters, 2012). No measured shift was compared for Ge.", "limits": "There is no silicon channel, gate metal or fixed charge, and the layer was put at the interface by hand. The potentials have no explicit long-range electrostatics. PET-MAD's energies favour large dipoles more than r²SCAN's do, so it probably exaggerates differences between layers. The slab's free faces can set its gap. The melt's height is fixed by an assumed volume for each oxide, which the added thickness mostly repeats.", "note": "This is one small glass. Its step scatters from glass to glass by 0.6 to 1.2 V, depending on the layer, so only the mean of many is a prediction. A state's shares are of its weight inside VASP's PAW spheres, and another division would give other shares.", "zero_of_the_shifts": "The blank only adds HfO₂ to HfO₂, which should shift nothing, yet its vacuum step lies 0.26 ± 0.05 V from that of the stack with no layer, for an unknown cause. So the zero of these shifts is unsure by about that much, and those from the blank were mostly more negative than the measured ones.", "threshold_shift_of_all_cells_V": {"mean": -0.28, "standard_error": 0.069, "cells": 125, "mean_from_the_stack_with_no_layer": -0.024}, "r2SCAN": {"vacuum_step_hafnia_less_silica_eV": -2.426, "slab_gap_eV": 3.596, "highest_filled_state_shares": {"O": 0.97, "Si": 0.0, "Hf": 0.0, "Ge": 0.0, "Gd": 0.03}, "lowest_empty_state_shares": {"O": 0.18, "Si": 0.0, "Hf": 0.82, "Ge": 0.0, "Gd": 0.0}, "threshold_shift_V": 0.649, "largest_force_left_eV_per_angstrom": 0.101, "dopants": {"Gd": {"effective_coordination_number": 4.23, "oxygen_bond_angstrom": 2.217, "share_of_its_oxygens_on_Si": 0.59, "share_of_its_oxygens_on_Hf": 0.41}, "Ge": {"effective_coordination_number": 3.97, "oxygen_bond_angstrom": 1.764, "share_of_its_oxygens_on_Si": 0.25, "share_of_its_oxygens_on_Hf": 0.69}}, "Si_O_Si_bridges": 40, "oxygens_on_one_Si": 16, "O_O_bonds": 0}, "structure_from_the_learned_potentials": {"cell_angstrom": [10.5, 10.5, 30.0], "elements": "O O Si O Si Si Si O O O O Si O O O O O O O Si O Si O Si O Si Si O O Si O Si O O O O O Si O O Si O Si Si O O Si O O O O Si Si O O O Si O Si O O O O O O O O Si O Si Si O O O O O Hf O O Hf Hf Hf O O Hf O O O O O Hf O O Hf Hf Hf Hf O O O O O Hf O Hf O O O Hf O O O O O O O Hf Hf Hf Hf Hf O Hf Hf O O O O O O Hf O O Hf O O O Hf O O Hf O O O O O O O O O O Ge O Gd Ge Ge O Gd Gd O O O O O Gd Ge", "tags": "1010111001001001011010101001001001000011101110100000010011100111011000101121211111112112222112121211112112212112222211111121211111112111122111111111111111111111111111", "positions_angstrom": [[3.261, 1.379, 10.183], [4.858, 1.587, 7.804], [4.98, 6.874, 9.653], [4.294, 5.002, 6.882], [7.809, 2.827, 16.219], [3.055, 2.076, 11.627], [2.246, 9.051, 14.733], [9.667, 4.363, 6.287], [8.791, 8.791, 8.43], [1.64, 1.971, 12.376], [9.619, 6.216, 7.95], [8.195, 3.984, 6.908], [4.335, 5.86, 10.681], [8.882, 0.385, 5.336], [7.023, 5.058, 6.551], [9.724, 4.911, 11.096], [2.601, 3.229, 6.071], [4.167, 1.281, 12.509], [0.638, 3.926, 13.928], [2.325, 1.642, 6.172], [1.218, 9.569, 13.591], [7.65, 1.052, 6.181], [3.655, 9.912, 14.527], [9.894, 7.629, 8.686], [5.133, 9.238, 12.544], [5.708, 5.776, 7.139], [1.197, 8.036, 6.411], [5.972, 0.767, 18.563], [0.794, 8.129, 8.008], [0.125, 5.529, 6.856], [5.817, 8.041, 10.343], [8.999, 10.402, 8.436], [2.305, 1.253, 7.775], [7.39, 7.728, 12.414], [0.942, 1.291, 5.429], [7.701, 0.554, 7.733], [5.988, 5.991, 8.727], [3.509, 1.893, 8.682], [7.164, 10.089, 11.217], [9.454, 0.062, 12.392], [3.149, 5.22, 11.563], [0.524, 9.231, 5.558], [6.411, 8.749, 11.655], [4.68, 0.014, 13.399], [2.41, 2.14, 14.95], [8.339, 3.732, 8.504], [0.216, 6.153, 11.272], [3.242, 3.494, 8.691], [4.696, 9.592, 7.248], [5.389, 7.23, 6.478], [7.774, 2.646, 6.128], [4.857, 0.524, 6.546], [4.173, 8.086, 7.155], [0.207, 6.708, 12.776], [3.883, 7.493, 8.649], [3.593, 0.827, 5.563], [1.162, 2.435, 13.901], [0.052, 1.334, 14.352], [10.282, 10.347, 13.748], [1.544, 5.079, 7.516], [6.196, 0.616, 5.648], [7.744, 2.113, 11.644], [3.554, 3.611, 11.584], [10.201, 7.348, 10.248], [0.556, 6.672, 5.79], [9.16, 0.578, 9.894], [0.36, 7.823, 20.508], [10.387, 0.167, 5.916], [2.803, 8.039, 6.294], [2.924, 4.26, 7.286], [8.386, 0.643, 11.323], [10.269, 0.291, 7.526], [2.541, 9.776, 21.907], [3.675, 1.363, 19.906], [6.143, 4.517, 22.841], [6.788, 9.173, 16.171], [1.868, 6.264, 23.818], [5.03, 6.218, 21.394], [4.521, 3.913, 14.694], [4.494, 6.311, 18.732], [6.804, 7.086, 16.466], [8.617, 9.969, 16.53], [5.882, 4.744, 19.104], [8.568, 8.017, 21.899], [9.553, 1.015, 23.595], [2.709, 2.726, 21.961], [8.511, 1.011, 21.84], [6.141, 1.017, 22.848], [8.339, 2.765, 23.942], [3.198, 8.015, 23.779], [7.031, 6.27, 22.222], [0.594, 1.362, 20.396], [2.726, 7.061, 17.87], [1.868, 9.761, 23.821], [4.127, 7.95, 21.954], [7.032, 2.766, 22.223], [5.376, 2.752, 19.013], [8.337, 6.259, 23.938], [7.446, 6.398, 20.285], [4.312, 2.518, 17.141], [7.865, 5.703, 17.306], [6.003, 7.688, 18.39], [9.555, 4.516, 23.583], [4.974, 6.124, 16.768], [0.213, 5.808, 20.813], [3.194, 1.013, 23.769], [0.117, 2.757, 22.879], [9.636, 0.909, 17.812], [7.032, 9.767, 22.226], [8.896, 4.713, 21.713], [2.545, 6.274, 21.928], [8.337, 9.761, 23.948], [0.116, 6.263, 22.882], [0.115, 9.761, 22.891], [6.141, 8.017, 22.85], [0.828, 4.51, 24.655], [4.058, 4.509, 21.873], [4.125, 1.085, 21.935], [5.358, 9.43, 19.261], [2.108, 2.696, 19.736], [7.953, 4.738, 18.973], [1.197, 4.263, 20.463], [9.554, 8.015, 23.591], [8.749, 7.97, 19.674], [3.196, 4.517, 23.767], [4.17, 9.532, 17.51], [2.498, 4.858, 15.985], [3.966, 8.024, 19.924], [9.516, 9.908, 19.941], [7.412, 2.709, 20.216], [3.916, 5.96, 14.916], [5.024, 9.811, 21.388], [0.828, 1.015, 24.664], [9.114, 1.4, 19.865], [7.125, 3.154, 17.661], [5.862, 6.694, 14.534], [1.536, 2.638, 17.759], [1.867, 2.762, 23.816], [0.827, 8.01, 24.663], [7.146, 9.313, 20.226], [0.936, 9.744, 20.519], [3.64, 4.152, 19.697], [9.59, 3.234, 18.971], [8.734, 8.371, 17.714], [9.431, 3.265, 16.225], [5.795, 0.83, 14.217], [3.344, 5.741, 13.045], [9.611, 6.029, 19.232], [2.485, 7.457, 14.801], [6.898, 4.919, 12.435], [7.605, 1.203, 16.122], [10.337, 2.535, 17.505], [1.795, 9.718, 18.838], [7.994, 4.069, 10.527], [3.322, 3.307, 15.887], [2.571, 8.769, 17.628], [5.161, 2.796, 21.321], [6.036, 2.975, 13.342], [5.404, 0.463, 16.369], [8.444, 6.41, 14.737], [1.735, 5.605, 10.905], [9.456, 9.512, 14.851], [1.685, 9.392, 16.223], [7.251, 3.498, 14.906], [0.201, 5.853, 14.621], [7.249, 6.315, 13.459]]}, "structure_after_r2SCAN": {"cell_angstrom": [10.5, 10.5, 30.0], "elements": "O O Si O Si Si Si O O O O Si O O O O O O O Si O Si O Si O Si Si O O Si O Si O O O O O Si O O Si O Si Si O O Si O O O O Si Si O O O Si O Si O O O O O O O O Si O Si Si O O O O O Hf O O Hf Hf Hf O O Hf O O O O O Hf O O Hf Hf Hf Hf O O O O O Hf O Hf O O O Hf O O O O O O O Hf Hf Hf Hf Hf O Hf Hf O O O O O O Hf O O Hf O O O Hf O O Hf O O O O O O O O O O Ge O Gd Ge Ge O Gd Gd O O O O O Gd Ge", "tags": "1010111001001001011010101001001001000011101110100000010011100111011000101121211111112112222112121211112112212112222211111121211111112111122111111111111111111111111111", "positions_angstrom": [[3.299, 1.404, 10.204], [4.858, 1.587, 7.804], [4.994, 6.887, 9.657], [4.294, 5.002, 6.882], [7.82, 2.799, 16.353], [3.116, 2.08, 11.663], [2.281, 9.02, 14.823], [9.667, 4.363, 6.287], [8.791, 8.791, 8.43], [1.716, 2.006, 12.449], [9.619, 6.216, 7.95], [8.195, 3.984, 6.908], [4.393, 5.899, 10.742], [8.882, 0.385, 5.336], [7.023, 5.058, 6.551], [9.82, 4.869, 11.088], [2.601, 3.229, 6.071], [4.198, 1.249, 12.551], [0.676, 3.932, 14.011], [2.325, 1.642, 6.172], [1.23, 9.543, 13.705], [7.65, 1.052, 6.181], [3.682, 9.895, 14.603], [9.894, 7.629, 8.686], [5.126, 9.202, 12.584], [5.708, 5.776, 7.139], [1.197, 8.036, 6.411], [5.98, 0.735, 18.706], [0.794, 8.129, 8.008], [0.125, 5.529, 6.856], [5.836, 8.064, 10.34], [8.999, 10.402, 8.436], [2.305, 1.253, 7.775], [7.373, 7.708, 12.461], [0.942, 1.291, 5.429], [7.701, 0.554, 7.733], [5.988, 5.991, 8.727], [3.509, 1.893, 8.682], [7.183, 10.071, 11.295], [9.508, -0.004, 12.432], [3.226, 5.225, 11.624], [0.524, 9.231, 5.558], [6.407, 8.732, 11.684], [4.703, -0.018, 13.45], [2.409, 2.136, 15.07], [8.339, 3.732, 8.504], [0.266, 6.145, 11.284], [3.242, 3.494, 8.691], [4.696, 9.592, 7.248], [5.389, 7.23, 6.478], [7.774, 2.646, 6.128], [4.857, 0.524, 6.546], [4.173, 8.086, 7.155], [0.204, 6.698, 12.794], [3.883, 7.493, 8.649], [3.593, 0.827, 5.563], [1.202, 2.44, 13.97], [0.073, 1.341, 14.37], [10.299, 10.337, 13.82], [1.544, 5.079, 7.516], [6.196, 0.616, 5.648], [7.819, 2.07, 11.719], [3.648, 3.612, 11.623], [10.238, 7.326, 10.246], [0.556, 6.672, 5.79], [9.158, 0.544, 9.915], [0.368, 7.78, 20.669], [10.387, 0.167, 5.916], [2.803, 8.039, 6.294], [2.924, 4.26, 7.286], [8.43, 0.594, 11.372], [10.269, 0.291, 7.526], [2.567, 9.716, 22.039], [3.692, 1.309, 20.06], [6.172, 4.459, 22.963], [6.815, 9.145, 16.288], [1.898, 6.206, 23.94], [5.062, 6.157, 21.563], [4.539, 3.878, 14.823], [4.565, 6.31, 18.814], [6.835, 7.066, 16.54], [8.629, 9.96, 16.65], [5.883, 4.711, 19.21], [8.588, 7.971, 22.031], [9.583, 0.957, 23.717], [2.73, 2.666, 22.1], [8.538, 0.964, 21.972], [6.171, 0.959, 22.97], [8.369, 2.707, 24.064], [3.227, 7.957, 23.901], [7.06, 6.212, 22.344], [0.621, 1.31, 20.539], [2.785, 7.025, 17.996], [1.898, 9.703, 23.943], [4.169, 7.888, 22.089], [7.061, 2.708, 22.345], [5.392, 2.711, 19.15], [8.367, 6.201, 24.06], [7.454, 6.364, 20.409], [4.319, 2.505, 17.291], [7.864, 5.697, 17.435], [6.03, 7.675, 18.482], [9.584, 4.457, 23.704], [5.02, 6.117, 16.85], [0.216, 5.765, 20.942], [3.223, 0.955, 23.89], [0.146, 2.699, 23.001], [9.645, 0.871, 17.955], [7.061, 9.709, 22.348], [8.916, 4.675, 21.852], [2.589, 6.216, 22.069], [8.366, 9.703, 24.07], [0.145, 6.205, 23.004], [0.145, 9.703, 23.013], [6.17, 7.959, 22.971], [0.858, 4.452, 24.777], [4.088, 4.45, 22.001], [4.157, 1.028, 22.068], [5.388, 9.401, 19.397], [2.131, 2.654, 19.9], [7.955, 4.718, 19.074], [1.21, 4.223, 20.614], [9.583, 7.957, 23.713], [8.777, 7.943, 19.801], [3.225, 4.459, 23.889], [4.186, 9.512, 17.67], [2.531, 4.862, 16.108], [4.039, 7.965, 20.06], [9.539, 9.871, 20.09], [7.434, 2.662, 20.356], [3.955, 5.918, 15.007], [5.056, 9.761, 21.525], [0.857, 0.957, 24.786], [9.153, 1.357, 20.011], [7.145, 3.124, 17.802], [5.879, 6.667, 14.619], [1.55, 2.621, 17.928], [1.897, 2.704, 23.938], [0.856, 7.952, 24.785], [7.168, 9.261, 20.36], [0.947, 9.694, 20.673], [3.673, 4.053, 19.882], [9.588, 3.2, 19.118], [8.756, 8.391, 17.866], [9.444, 3.221, 16.368], [5.832, 0.778, 14.271], [3.423, 5.692, 13.13], [9.613, 5.996, 19.372], [2.527, 7.423, 14.866], [6.976, 4.903, 12.536], [7.611, 1.173, 16.256], [10.352, 2.507, 17.656], [1.793, 9.624, 18.992], [8.051, 4.022, 10.562], [3.328, 3.295, 16.026], [2.597, 8.733, 17.753], [5.191, 2.732, 21.478], [6.078, 2.957, 13.414], [5.39, 0.438, 16.449], [8.45, 6.449, 14.843], [1.809, 5.626, 10.983], [9.463, 9.558, 14.961], [1.737, 9.346, 16.326], [7.25, 3.479, 15.05], [0.263, 5.888, 14.689], [7.276, 6.321, 13.536]]}, "run_times": ["melt and quench of 2 cells with the learned potential PET-MAD, 64 runs (166 atoms): 2,104 to 4,694 s each on 4 vCPUs (AMD EPYC, Intel Xeon).", "r²SCAN relaxation in VASP, 128 runs (166 atoms): 551 to 18,823 s each on 16 vCPUs (AMD EPYC, Intel Xeon).", "HSE06 single point in VASP, 4 runs (166 atoms): 1,430 to 2,333 s each on 16 vCPUs (AMD EPYC, Intel Xeon)."]}